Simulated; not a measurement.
{"material": "amorphous SiO₂/largely crystalline HfO₂ with an oxide layer of 75% Li and 25% Eu", "family": "dipole layers between amorphous silica and largely crystalline hafnia", "design": {"dopant": "Li", "codopant": "Eu", "share": 25}, "added_cations_1e14_per_cm2": {"Eu": 1.81, "Li": 5.44}, "method": "Learned potentials made this structure. NEP89 quenched the two films, and PET-MAD relaxed them, and then, with every mass set to 25 u, melted the middle of the stack at 5000 K, held it at 3200 K for 4.5 ps, cooled it to 1400 K in 9 ps and then to 100 K, and relaxed it. r²SCAN in VASP at 420 eV (PAW, Γ point, dipole correction) then relaxed it for up to 12 steps, towards 0.12 eV/Å. Atoms tagged 0 stayed where the potentials put them, and those tagged 2 moved as one body. A threshold shift is the vacuum step of a blank, which is the same stack with a layer of HfO₂, less this stack's. The learned potential is poor for open 4f shells, so it melted Y in place of Eu, and only the DFT relaxation tells the two apart. There Eu is trivalent, with its 4f electrons held in the core, so their levels are left out of the gap. Our DFT code has no PAW file of Eu, Gd or Yb with 4f in the core, so VASP calculated these cells. The undoped ones are our DFT code's.", "check_against_measurements": "This method missed its check: for six elements, differences between mean shifts were 0.32 V off, where 0.25 was allowed and predicting no change gives 0.44. That supports a large change's direction, and not its size. The other quantities are unchecked. No measured shift was compared for Eu. No measured shift was compared for Li.", "limits": "There is no silicon channel, gate metal or fixed charge, and the layer was put at the interface by hand. The potentials have no explicit long-range electrostatics. PET-MAD's energies favour large dipoles more than r²SCAN's do, so it probably exaggerates differences between layers. The slab's free faces can set its gap. The melt's height is fixed by an assumed volume for each oxide, which the added thickness mostly repeats.", "note": "This is one small glass. Its step scatters from glass to glass by 0.6 to 1.2 V, depending on the layer, so only the mean of many is a prediction. A state's shares are of its weight inside VASP's PAW spheres, and another division would give other shares.", "zero_of_the_shifts": "The blank only adds HfO₂ to HfO₂, which should shift nothing, yet its vacuum step lies 0.26 ± 0.05 V from that of the stack with no layer, for an unknown cause. So the zero of these shifts is unsure by about that much, and those from the blank were mostly more negative than the measured ones.", "threshold_shift_of_all_cells_V": {"mean": -0.708, "standard_error": 0.075, "cells": 128, "mean_from_the_stack_with_no_layer": -0.443}, "r2SCAN": {"vacuum_step_hafnia_less_silica_eV": -0.484, "slab_gap_eV": 4.356, "highest_filled_state_shares": {"Si": 0.0, "O": 0.94, "Hf": 0.06, "Eu": 0.0, "Li": 0.0}, "lowest_empty_state_shares": {"Si": 0.24, "O": 0.46, "Hf": 0.15, "Eu": 0.11, "Li": 0.04}, "threshold_shift_V": -0.764, "largest_force_left_eV_per_angstrom": 0.101, "dopants": {"Eu": {"effective_coordination_number": 4.86, "oxygen_bond_angstrom": 2.302, "share_of_its_oxygens_on_Si": 0.18, "share_of_its_oxygens_on_Hf": 0.91}, "Li": {"effective_coordination_number": 3.21, "oxygen_bond_angstrom": 2.004, "share_of_its_oxygens_on_Si": 0.35, "share_of_its_oxygens_on_Hf": 0.75}}, "Si_O_Si_bridges": 44, "oxygens_on_one_Si": 9, "O_O_bonds": 0}, "structure_from_the_learned_potentials": {"cell_angstrom": [10.5, 10.5, 28.0], "elements": "Si O O O O O O Si O Si O O Si O Si Si O O O O O O O Si O Si Si Si O Si O O Si O Si O O O Si Si O O O O O O Si Si O O O O O O Si Si O O O O O Si Si O O O O Si O Si O Si Hf O O Hf O O Hf Hf Hf O O Hf O O Hf O O O O O O Hf Hf O O Hf O O O O O O O O Hf O O Hf O O Hf Hf O O Hf O O O O O O Hf O Hf O O O Hf O O O Hf Hf Hf Hf O O O O O Hf Hf Eu O O Eu Li O Li O Li Li O Li Li O", "tags": "11101010101011101001100101010110001111101001011000011100110100110100000121111222111222112121221211121112111222122122121122212111121221212121222211111111111111", "positions_angstrom": [[7.605, 1.534, 13.813], [2.452, 1.558, 12.335], [6.817, 7.59, 14.852], [4.388, 4.452, 6.108], [2.571, 9.512, 11.431], [7.135, 4.186, 6.041], [0.375, 10.317, 12.725], [8.097, 5.47, 6.417], [6.424, 4.106, 14.63], [2.338, 1.19, 5.853], [6.639, 1.405, 9.835], [5.652, 2.505, 7.486], [5.872, 6.3, 9.056], [7.328, 6.793, 9.534], [9.748, 7.013, 12.174], [0.326, 8.301, 8.478], [8.717, 0.212, 11.039], [5.387, 7.601, 8.086], [7.51, 8.94, 7.019], [8.43, 0.152, 13.611], [4.582, 1.718, 17.337], [2.685, 3.723, 7.82], [7.8, 0.941, 7.61], [10.423, 3.496, 10.05], [9.202, 10.196, 5.464], [7.92, 1.649, 10.825], [0.176, 9.542, 5.795], [1.898, 2.466, 15.401], [9.549, 5.746, 5.716], [2.495, 2.875, 11.367], [2.938, 6.841, 11.337], [5.148, 8.707, 5.824], [6.307, 1.23, 8.257], [0.181, 9.492, 7.409], [2.075, 0.004, 12.595], [7.089, 9.345, 16.895], [9.518, 7.772, 9.318], [5.022, 5.949, 10.378], [8.925, 6.101, 9.438], [5.132, 10.328, 6.08], [7.295, 2.114, 12.268], [1.743, 5.409, 5.88], [5.978, 4.854, 8.322], [0.93, 3.376, 11.363], [0.517, 6.892, 7.687], [3.069, 2.214, 9.955], [4.058, 5.706, 11.661], [0.481, 6.482, 6.113], [0.49, 7.967, 5.328], [2.345, 2.781, 5.395], [3.814, 0.568, 5.535], [4.809, 5.925, 13.063], [1.642, 8.443, 9.397], [8.962, 2.802, 10.394], [2.765, 4.144, 6.25], [6.256, 7.944, 6.755], [10.243, 5.016, 9.608], [8.868, 8.44, 12.282], [8.501, 5.274, 7.992], [3.42, 4.167, 11.691], [6.557, 0.323, 5.418], [7.849, 10.387, 6.348], [9.285, 9.994, 12.424], [4.264, 7.449, 15.586], [1.267, 0.123, 5.223], [0.687, 2.566, 8.989], [5.297, 0.058, 7.706], [2.272, 2.344, 8.566], [1.971, 1.234, 7.436], [5.749, 4.013, 6.932], [7.004, 6.656, 6.137], [1.99, 8.07, 10.942], [9.874, 2.305, 22.342], [6.877, 0.567, 19.082], [7.174, 4.073, 19.077], [3.092, 4.429, 17.719], [9.565, 8.177, 17.983], [3.476, 4.054, 22.768], [2.034, 7.553, 21.247], [4.625, 5.802, 22.335], [0.696, 5.835, 15.149], [0.618, 7.676, 11.646], [4.088, 6.332, 18.094], [9.873, 5.805, 22.35], [5.874, 5.803, 20.75], [5.916, 0.552, 22.716], [0.592, 2.271, 18.597], [9.775, 3.352, 17.702], [8.725, 7.556, 22.777], [6.204, 1.089, 14.522], [8.728, 0.561, 22.776], [9.934, 0.594, 18.256], [8.726, 4.053, 22.772], [4.623, 9.3, 22.34], [0.482, 9.419, 18.676], [0.624, 9.298, 20.765], [6.927, 2.44, 16.88], [5.526, 5.949, 14.975], [2.008, 2.672, 17.028], [0.668, 4.056, 22.715], [6.825, 7.521, 19.087], [4.673, 3.988, 18.859], [10.108, 6.185, 13.489], [3.152, 9.301, 20.953], [1.776, 5.801, 16.973], [1.593, 7.633, 15.251], [2.827, 7.652, 17.1], [8.404, 2.306, 20.953], [0.668, 0.555, 22.715], [7.29, 7.555, 21.243], [4.317, 4.479, 16.03], [3.476, 7.553, 22.767], [9.875, 9.304, 22.352], [5.931, 5.688, 18.636], [8.403, 9.307, 20.966], [3.148, 5.803, 20.951], [0.937, 9.623, 15.165], [0.631, 2.304, 20.759], [1.776, 3.993, 19.175], [4.393, 9.239, 17.523], [0.622, 5.808, 20.763], [3.155, 2.302, 20.958], [5.917, 4.06, 22.715], [5.954, 2.408, 18.646], [3.477, 0.551, 22.771], [6.03, 9.282, 18.621], [0.858, 1.242, 15.114], [1.871, 0.565, 19.16], [1.833, 7.766, 18.974], [7.291, 0.556, 21.248], [9.488, 5.964, 16.09], [8.402, 5.806, 20.962], [5.916, 7.549, 22.711], [8.451, 7.762, 16.366], [7.288, 4.056, 21.243], [5.188, 2.641, 15.579], [4.623, 2.303, 22.347], [8.868, 6.098, 11.196], [5.877, 2.309, 20.765], [1.721, 9.54, 16.974], [0.667, 7.555, 22.725], [5.877, 9.299, 20.758], [2.038, 4.053, 21.242], [2.04, 0.552, 21.244], [8.283, 4.041, 16.393], [6.84, 5.85, 16.821], [1.169, 3.831, 14.79], [5.501, 9.232, 15.368], [7.551, 4.018, 13.107], [8.585, 2.661, 14.431], [0.664, 6.028, 18.831], [2.603, 9.928, 13.99], [8.229, 0.702, 17.553], [8.013, 8.457, 10.255], [3.38, 2.186, 14.84], [3.171, 0.425, 17.758], [10.382, 2.524, 13.986], [9.61, 8.868, 15.241]]}, "structure_after_r2SCAN": {"cell_angstrom": [10.5, 10.5, 28.0], "elements": "Si O O O O O O Si O Si O O Si O Si Si O O O O O O O Si O Si Si Si O Si O O Si O Si O O O Si Si O O O O O O Si Si O O O O O O Si Si O O O O O Si Si O O O O Si O Si O Si Hf O O Hf O O Hf Hf Hf O O Hf O O Hf O O O O O O Hf Hf O O Hf O O O O O O O O Hf O O Hf O O Hf Hf O O Hf O O O O O O Hf O Hf O O O Hf O O O Hf Hf Hf Hf O O O O O Hf Hf Eu O O Eu Li O Li O Li Li O Li Li O", "tags": "11101010101011101001100101010110001111101001011000011100110100110100000121111222111222112121221211121112111222122122121122212111121221212121222211111111111111", "positions_angstrom": [[7.365, 1.853, 13.795], [2.43, 1.647, 12.352], [6.43, 8.042, 14.887], [4.388, 4.452, 6.108], [2.468, 9.575, 11.619], [7.135, 4.186, 6.041], [0.254, 10.469, 12.874], [8.097, 5.47, 6.417], [6.136, 4.548, 14.745], [2.338, 1.19, 5.853], [6.611, 1.464, 9.824], [5.652, 2.505, 7.486], [5.834, 6.297, 9.065], [7.295, 6.775, 9.527], [9.621, 7.212, 12.244], [0.326, 8.301, 8.478], [8.689, 0.424, 11.109], [5.387, 7.601, 8.086], [7.51, 8.94, 7.019], [8.22, 0.475, 13.615], [4.255, 2.159, 17.389], [2.685, 3.723, 7.82], [7.8, 0.941, 7.61], [10.402, 3.555, 10.034], [9.202, 10.196, 5.464], [7.851, 1.816, 10.834], [0.176, 9.542, 5.795], [1.611, 2.882, 15.479], [9.549, 5.746, 5.716], [2.473, 2.95, 11.375], [2.826, 6.903, 11.247], [5.148, 8.707, 5.824], [6.307, 1.23, 8.257], [0.181, 9.492, 7.409], [1.972, 0.145, 12.723], [6.673, 9.823, 16.945], [9.48, 7.807, 9.272], [4.971, 5.998, 10.391], [8.902, 6.153, 9.438], [5.132, 10.328, 6.08], [7.146, 2.363, 12.209], [1.743, 5.409, 5.88], [5.978, 4.854, 8.322], [0.907, 3.437, 11.342], [0.517, 6.892, 7.687], [3.049, 2.259, 9.969], [3.966, 5.82, 11.663], [0.481, 6.482, 6.113], [0.49, 7.967, 5.328], [2.345, 2.781, 5.395], [3.814, 0.568, 5.535], [4.615, 6.182, 13.084], [1.567, 8.542, 9.469], [8.913, 2.923, 10.343], [2.765, 4.144, 6.25], [6.256, 7.944, 6.755], [10.213, 5.095, 9.656], [8.751, 8.656, 12.323], [8.501, 5.274, 7.992], [3.386, 4.256, 11.703], [6.557, 0.323, 5.418], [7.849, 10.387, 6.348], [9.141, 10.222, 12.526], [3.866, 7.793, 15.659], [1.267, 0.123, 5.223], [0.679, 2.622, 8.972], [5.297, 0.058, 7.706], [2.272, 2.344, 8.566], [1.971, 1.234, 7.436], [5.749, 4.013, 6.932], [7.004, 6.656, 6.137], [1.892, 8.172, 11.021], [9.456, 2.808, 22.402], [6.477, 1.045, 19.161], [6.797, 4.566, 19.108], [2.761, 4.844, 17.779], [9.139, 8.774, 18.011], [3.058, 4.556, 22.828], [1.616, 8.055, 21.306], [4.207, 6.304, 22.394], [0.35, 6.253, 15.333], [0.529, 7.812, 11.76], [3.7, 6.765, 18.182], [9.455, 6.307, 22.41], [5.456, 6.306, 20.81], [5.498, 1.054, 22.776], [0.255, 2.745, 18.678], [9.54, 3.903, 17.754], [8.307, 8.058, 22.837], [5.928, 1.522, 14.494], [8.31, 1.064, 22.836], [9.564, 1.112, 18.338], [8.308, 4.555, 22.832], [4.205, 9.802, 22.4], [0.098, 9.922, 18.741], [0.206, 9.8, 20.825], [6.581, 2.858, 16.953], [5.196, 6.377, 15.063], [1.705, 3.052, 17.115], [0.25, 4.558, 22.775], [6.408, 8.015, 19.162], [4.315, 4.452, 18.94], [9.839, 6.439, 13.609], [2.734, 9.804, 21.012], [1.432, 6.221, 17.092], [1.222, 8.049, 15.376], [2.452, 8.087, 17.221], [7.986, 2.808, 21.013], [0.25, 1.057, 22.775], [6.872, 8.057, 21.303], [4.017, 4.878, 16.116], [3.058, 8.055, 22.827], [9.457, 9.806, 22.412], [5.54, 6.176, 18.716], [7.985, 9.809, 21.026], [2.73, 6.305, 21.011], [0.632, 10.032, 15.234], [0.213, 2.806, 20.819], [1.43, 4.475, 19.238], [3.99, 9.652, 17.595], [0.204, 6.31, 20.823], [2.737, 2.804, 21.018], [5.499, 4.562, 22.775], [5.586, 2.878, 18.711], [3.059, 1.053, 22.831], [5.639, 9.764, 18.668], [0.6, 1.642, 15.127], [1.495, 1.047, 19.233], [1.426, 8.24, 19.047], [6.873, 1.058, 21.308], [9.123, 6.517, 16.192], [7.984, 6.308, 21.022], [5.498, 8.052, 22.771], [8.082, 8.294, 16.404], [6.87, 4.558, 21.303], [4.912, 3.068, 15.621], [4.205, 2.805, 22.407], [8.829, 6.286, 11.209], [5.459, 2.812, 20.824], [1.346, 9.999, 17.058], [0.249, 8.057, 22.784], [5.459, 9.801, 20.818], [1.62, 4.555, 21.302], [1.622, 1.054, 21.304], [7.918, 4.542, 16.527], [6.43, 6.357, 16.895], [0.852, 4.257, 14.937], [5.008, 9.68, 15.367], [7.281, 4.38, 13.246], [8.26, 3.035, 14.432], [0.373, 6.331, 18.915], [2.469, 10.216, 14.187], [7.821, 1.124, 17.619], [7.976, 8.389, 10.373], [3.092, 2.637, 14.89], [2.776, 0.913, 17.798], [10.065, 2.99, 14.133], [9.29, 9.335, 15.276]]}, "run_times": ["melt and quench of 2 cells with the learned potential PET-MAD, 64 runs (158 atoms): 2,385 to 8,023 s each on 4 vCPUs (AMD EPYC, Intel Xeon).", "r²SCAN relaxation in VASP, 128 runs (158 atoms): 841 to 3,343 s each on 16 vCPUs (AMD EPYC, Intel Xeon).", "HSE06 single point in VASP, 4 runs (158 atoms): 1,158 to 1,667 s each on 16 vCPUs (AMD EPYC, Intel Xeon)."]}